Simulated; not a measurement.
{"formula": "SrRh2Al5", "space_group": "Immm", "property": "electric field gradients and quadrupole couplings", "method": {"name": "r²SCAN", "program": "dft", "known_error": "In our tests on 74 crystals, 83 quadrupole couplings of various elements lay typically 10% from the measured ones, and within 25% four times in five, though small ones can be far off."}, "notes": ["The gradients are for atoms at rest. Vzz is the tensor's principal value of largest size. A coupling is the size of eQVzz/h, for the isotope's tabulated quadrupole moment Q (Stone, IAEA, INDC(NDS)-0833, 2021). A site's number counts its element's sites in the structure's order."], "caution": "Some of these results are doubtful; see the notes after them.", "values": {"sites": {"Sr": {"Vzz_1e21_V_per_m2": 6.82, "asymmetry": 0.15, "isotope": "87Sr", "quadrupole_coupling_size_MHz": 50.3, "highest_NQR_line_MHz": 8.36}, "Rh": {"Vzz_1e21_V_per_m2": 1.2, "asymmetry": 0.76}, "Al1": {"Vzz_1e21_V_per_m2": -5.77, "asymmetry": 0.04, "Vzz_axis": "along c (towards a neighbouring Rh)", "isotope": "27Al", "quadrupole_coupling_size_MHz": 20.5, "highest_NQR_line_MHz": 6.14}, "Al2": {"Vzz_1e21_V_per_m2": 2.12, "asymmetry": 0.6, "Vzz_axis": "along c", "isotope": "27Al", "quadrupole_coupling_size_MHz": 7.53, "highest_NQR_line_MHz": 2.13}}}, "structure": {"cell": {"a": 4.053, "b": 7.301, "c": 10.083}, "sites": [["Sr", "2a", 0, 0, 0], ["Rh", "4j", 0.5, 0, 0.266], ["Al", "2d", 0.5, 0, 0.5], ["Al", "8l", 0, 0.1889, 0.339]], "relaxed_in": "r²SCAN", "starting_structure": "a calculated one from the Alexandria database"}, "ground_state": {"method": "r²SCAN", "program": "dft", "energy_above_hull_meV_per_atom": 42, "magnetic_order": "none"}, "notes_on_the_results": {"notes": ["By Löwdin's projections, Al1's p orbital along the axis of Vzz holds 0.81 electrons, and the two across it 0.62 each on average; Al2's p orbital along the axis of Vzz holds 0.68 electrons, and the two across it 0.72 each on average. These counts move charge from anions to cations, so they compare only between sites with like neighbours, and to about 0.03 electron. In our tests an imbalance of under 0.2 electron followed the gradient poorly.", "At Sr and Rh, a coarser mesh of k-points may change the gradient by up to a quarter, or by 0.04 × 10²¹ V/m² where it is small."]}, "run_times": {"this_property": ["r²SCAN single point with electric field gradients, 2 runs (8 atoms): 8 s (1,536 k-points) and 11 s (2,560 k-points) on 16 vCPUs (AMD EPYC).", "r²SCAN single point (8 atoms, 576 k-points): 14 s on 4 vCPUs (AMD EPYC).", "Together these used 6.0 vCPU-minutes."]}}